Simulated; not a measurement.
{"formula": "ZrW2O8", "space_group": "P2_13", "property": "point defect", "of": {"defect": "N on O's site", "site": ["O", "12b", 0.036, 0.8064, 0.8166]}, "method": {"name": "r²SCAN supercell at one k-point, searched from several starting structures in PBEsol, corrected for its size, and set against HSE06's band edges", "program": "VASP 6.6.1, with our DFT code for the band edges and the permittivity, and pydefect 0.10.1 for the correction", "known_error": "Twenty-four acceptors' levels were 0.26 eV from measured ones on average, and mostly too deep; formation energies were 0.5 eV off for Schottky and Frenkel pairs, nearly all in halides, and a like calculation of neutral oxygen vacancies was 0.8 eV off."}, "notes": ["The band edges are HSE06's, by our DFT code, 5.2 eV apart. Aligned by the mean electrostatic potential, HSE06's valence-band top lies 0.70 eV below r²SCAN's, and its conduction-band bottom 0.38 eV above r²SCAN's, whose gap is 4.11 eV with the supercell's settings. These values leave out spin–orbit coupling, which narrows the ground state's gap by 0.04 eV. Unless it is said below, a deep level stays put while those edges move, so its depth changes by that edge's shift.", "The remaining notes are on the crystal's structure and ground state.", "In a wide-gap oxide of Ti, V, Nb, Ta, Mo or W, the gap in r²SCAN is typically 0 to 15% below the measured edge of absorption, by our tests."], "caution": "Some of these results are doubtful; see the notes after them.", "structure": {"cell": {"a": 9.21}, "sites": [["Zr", "4a", 0.2516, 0.2516, 0.2516], ["W", "4a", 0.5914, 0.5914, 0.5914], ["W", "4a", 0.8497, 0.8497, 0.8497], ["O", "4a", 0.484, 0.484, 0.484], ["O", "4a", 0.7409, 0.7409, 0.7409], ["O", "12b", 0.036, 0.8064, 0.8166], ["O", "12b", 0.0442, 0.3036, 0.188]], "relaxed_in": "r²SCAN", "starting_structure": "a measured one from the Crystallography Open Database"}, "values": {"stable_charges": null, "transition_levels": null, "formation_energy_with_fermi_level_at_valence_band_top_eV": null, "formation_energy_with_fermi_level_in_mid_gap_eV": null}, "ground_state": {"method": "r²SCAN", "program": "our DFT code", "energy_above_hull_meV_per_atom": 47, "magnetic_order": "none"}, "notes_on_the_results": {"notes": ["Charges from +3 to −1 were calculated, in a supercell of 88 atoms whose images lie 13.0 Å apart. There, at one mean-value k-point, away from Γ, VASP relaxed 20 defect structures with PBEsol, and then, with r²SCAN, the best at each charge that the defect held. A relaxation stops, often at its first step in the second functional, once it is predicted to gain under 4 meV more in the first or 8 meV in the second, and that gain is counted. One that runs out of steps may have up to 50 meV left. The size correction (after Kumagai and Oba) uses a static permittivity of 11.5. Of three sites it is on the one that is lowest at a charge of −1, by 0.25 and 0.58 eV in PBEsol. Its other charges were started only there, and on another site its levels may differ. Of the four sites that O has, only three were calculated.", "The defect's levels aren't settled, since at a charge of +3 a run didn't finish or didn't settle.", "The study goes on without counting those runs of the defect, so none of the numbers below is settled. As the Fermi level rises through the gap, the defect's charge goes from +3 to +2, then −1. (+3/+2) lies 1.11 eV above the valence-band top and 4.07 eV below the conduction-band bottom. (+2/−1) lies 2.08 eV above the valence-band top and 3.10 eV below the conduction-band bottom. It takes more than one electron at once (negative U), and there the charge +1 lies 0.75 eV higher and 0 lies 0.01 eV higher. A missing state could only deepen the acceptor level.", "At a charge of −1, it has 1 W at 1.77 Å and 1 Zr at 2.06 Å, where O had 1 W at 1.79 Å and 1 Zr at 2.11 Å. At a charge of +2, with one unpaired electron and 88% of the atoms' spin on one N and one O, it has 1 O at 1.35 Å and 1 W at 1.97 Å, where O had 1 W at 1.79 Å and 1 Zr at 2.11 Å (of which 1 Zr is now 3.71 Å away), and lies 1.8 Å off the site, and one W atom has moved 1.1 Å away from the defect's site. At a charge of +3, it has 1 O at 1.25 Å, where O had 1 W at 1.79 Å and 1 Zr at 2.11 Å (of which 1 Zr is now 3.06 Å away and 1 W is now 2.14 Å away), and lies 1.2 Å off the site, and one O atom has moved 1.1 Å towards the defect's site.", "Formation energy, not settled: 3.33 eV with the Fermi level in mid-gap (−1.44 eV at the valence-band top and 0.74 eV at the conduction-band bottom), under the conditions of growth that favour the defect most, with chemical potentials, counted from the elements at 0 K, of −1.03 eV for N and −2.29 eV for O, in equilibrium with N₂ gas at 1000 K and 1 bar, solid WO₃ from the Materials Project and solid W₉O₂₆ (structure by analogy). Where the energy is below zero, the defect would form until it had moved the Fermi level. These energies put the crystal 47 meV per atom above its competing phases of other formulas, so it is taken as level with them, which narrows the chemical potentials' range or fixes them.", "At a charge of 0 the defect can capture an electron from the conduction-band bottom, which frees 3.11 eV. Its luminescence isn't settled, since its levels aren't, so these numbers are only for information. The atoms then move, by 3.0 amu^½ Å in mass-weighted distance, and give 0.98 eV to phonons, so the emission peaks at 2.13 eV. Of that relaxation, 0.36 eV is the correction for the cell's size, mostly for the ions' polarisation beyond it. The motion and its forces are only those within the cell. By the forces that set off that motion, the phonons' mean energy is 70 meV, and so the Huang–Rhys factor is 14. That makes the band 0.62 eV wide at half its height in the cold, and 0.66 eV at 300 K. The two states' parabolas cross 1.2 eV up, which is the classical barrier to capture without light. Any error in HSE06's gap passes into these energies. This capture is at the level (0/−1), 2.08 eV above the valence-band top and 3.11 eV below the conduction-band bottom. That isn't among the levels above, since the state at a charge of 0 misses being stable by 0.01 eV where it comes nearest. In that state, with one unpaired electron and 60% of the atoms' spin on one N, it has 1 W at 1.83 Å and 1 Zr at 2.19 Å, where O had 1 W at 1.79 Å and 1 Zr at 2.11 Å.", "At a charge of +3 at least one starting structure didn't settle, or rearranged the whole cell, and is left out.", "No charge more positive than +3 was calculated, though it may reach one, so a level may be missing, and the formation energy too high. Only the nearest neighbours are listed, so longer bonds may be left out.", "The remaining notes are on the crystal's structure and ground state.", "Another structure of this formula, one built by analogy with a form of ZrMo₂O₈, in space group C2/m, lies 5 meV per atom below the crystal."]}, "run_times": {"this_property": ["Our DFT code, HSE06 single point with band energies (44 atoms, 2×2×2 k-mesh, bands at 1 k-point): 3.4 min on 16 vCPUs (AMD EPYC).", "Our DFT code, r²SCAN single point with band energies (44 atoms, 32 k-points, bands at 4 k-points): 14 s on 16 vCPUs (AMD EPYC).", "Our DFT code, r²SCAN DFPT Γ-point phonons, permittivity and Born charges with their ground state (44 atoms, 3×3×3 k-mesh, further k-points of its own for the field's response): 4.0 min on 16 vCPUs (AMD EPYC).", "pydefect, finite-size charge corrections, 22 runs: 2 to 3 s each on 4 vCPUs, summing to 48 s.", "Its runs, timed or not, include those on the perfect crystal, and any on an element, but not those behind its hull of competing phases."]}}